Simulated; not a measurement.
{"formula": "In2BrCl", "space_group": "Amm2", "property": "one free layer's structure and bands, and the energy to peel it off the crystal", "method": {"name": "r²SCAN+rVV10, with HSE06 for the gap that is marked so", "program": "dft", "known_error": "In our tests its exfoliation energies lay within the wide scatter of measurements for three crystals and 35% under the one measurement for a fourth, the gaps of 11 monolayers were on average a fifth narrower than tunnelling spectra give on a substrate (which itself narrows them), and the ionisation energies of three dichalcogenides were within 0.15 eV of the usual values on a substrate, so that with the narrow gaps their affinities came out 0.4 to 0.6 eV too large, while wide-gap BN's ionisation energy was 1.5 eV too small. Those tests were all without HSE06."}, "notes": ["The layer is polar, so its ionisation energies and affinities are for its lower face and then its upper one, by the heights in its structure.", "The layer's values leave out spin–orbit coupling.", "The layer was relaxed with about 14 Å of vacuum between its images, keeping its symmetry, and wasn't tested for distortions or unstable vibrations. Its cell is converged to about 0.3% by its stress, with any steps made between relaxations in fixed cells.", "The space group and the ground state are the bulk crystal's, as are the sizes of the errors in the later notes, though their warnings about the method hold for the layer too."], "caution": "Some of these results are doubtful; see the notes after them.", "values": {"exfoliation_energy_meV_per_Å2": 22.2, "exfoliation_energy_meV_per_atom": 109, "layer_band_gap_eV": 2.84, "layer_gap_is_direct": null, "layer_least_direct_gap_eV": 2.86, "layer_least_direct_gap_at": "a point 0.9 of the way from Γ to X", "layer_band_gap_hse06_eV": 3.18, "layer_ionisation_energy_eV": [5.23, 5.31], "layer_electron_affinity_eV": [2.39, 2.47], "layer_step_in_vacuum_level_eV": 0.09, "layer_magnetic_order": "none", "layer_thickness_between_outermost_nuclei_Å": 3.59, "layer_strain_when_freed_percent": {"least": -1.7, "greatest": -0.5}, "layer_spacing_in_the_crystal_Å": 6.05, "shortest_contact_between_layers_Å": 3.4}, "structure": {"free_layer": {"layer_group_in_its_standard_setting": "p4mm", "cell": {"a": 4.386, "b": 4.386, "gamma": 90.0}, "columns": ["element", "x", "y", "height_Å"], "atoms": [["In", 0.0, 0.0, -1.796], ["In", 0.5, 0.5, 1.796], ["Br", 0.0, 0.0, 1.103], ["Cl", 0.5, 0.5, -1.046]], "relaxed_in": "r²SCAN+rVV10"}, "bulk_crystal": {"cell": {"a": 4.474, "b": 4.395, "c": 12.1}, "sites": [["In", "2a", 0, 0, 0], ["In", "2b", 0.5, 0, 0.212], ["Br", "2a", 0, 0, 0.7558], ["Cl", "2b", 0.5, 0, 0.4452]], "relaxed_in": "r²SCAN+rVV10", "starting_structure": "a calculated one from the Open Quantum Materials Database"}}, "ground_state": {"method": "r²SCAN+rVV10", "program": "dft", "energy_above_hull_meV_per_atom": 11, "magnetic_order": "none"}, "notes_on_the_results": {"notes": ["The layer's gap comes out indirect, with its valence top at X and its conduction bottom at a point 0.9 of the way from Γ to X, but by under 0.1 eV, too little for the method to settle.", "In HSE06, by the DFT code, at the same positions and without spin–orbit coupling or a dipole correction, the layer's gap is 3.18 eV, direct or nearly so. The crystal's gap in HSE06 is 1.28 eV.", "The shortest contact between the crystal's layers is In–In, which may be partly a chemical bond, unlike those in the van der Waals crystals of our tests.", "The remaining notes are on the crystal's structure and ground state.", "At its size, the gap in r²SCAN+rVV10 is typically 20 to 40% too narrow, by our tests, and can be under half the real one."]}, "run_times": {"this_property": ["r²SCAN+rVV10 single point, 15 runs (4 atoms): from 6 s to 15 s (both of those: 150 k-points) on 4 vCPUs (Intel Xeon), summing to 2.6 min.", "r²SCAN+rVV10 relaxation in a fixed cell, 5 runs (4 atoms, 30 k-points, cell with vacuum): from 11 s (3 steps) to 21 s (5 steps) on 4 vCPUs (Intel Xeon), summing to 68 s.", "r²SCAN+rVV10 single point with band energies, 3 runs (4 atoms, 36 k-points, cell with vacuum): from 12 s (bands at 26 k-points) to 21 s (bands at 42 k-points) on 4 vCPUs (Intel Xeon), summing to 49 s.", "HSE06 single point with band energies, 2 runs (4 atoms): 12 s (36 k-points, bands at 1 k-point) and 28 s (144 k-points, bands at 4 k-points) on 16 vCPUs (Intel Xeon).", "Together these used 29 vCPU-minutes."]}}